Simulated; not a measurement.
{"material": "amorphous SiO₂/largely crystalline HfO₂ with an oxide layer of 75% V and 25% Sc", "family": "dipole layers between amorphous silica and largely crystalline hafnia", "design": {"dopant": "V", "codopant": "Sc", "share": 25}, "added_cations_1e14_per_cm2": {"Sc": 1.81, "V": 5.44}, "method": "Learned potentials made this structure. NEP89 quenched the two films, and PET-MAD relaxed them, and then, with every mass set to 25 u, melted the middle of the stack at 5000 K, held it at 3200 K for 4.5 ps, cooled it to 1400 K in 9 ps and then to 100 K, and relaxed it. r²SCAN at 500 eV (PAW, Γ point, dipole correction) then relaxed it for up to 12 steps, towards 0.12 eV/Å. Atoms tagged 0 stayed where the potentials put them, and those tagged 2 moved as one body. The undoped stacks' and crystalline oxides' values were calculated beforehand in the DFT code, with the same PAW files. A threshold shift is the vacuum step of a blank, which is the same stack with a layer of HfO₂, less this stack's.", "check_against_measurements": "This method missed its check: for six elements, differences between mean shifts were 0.32 V off, where 0.25 was allowed and predicting no change gives 0.44. That supports a large change's direction, and not its size. The other quantities are unchecked. Measured with Sc alone, in other stacks: −0.05 V for a whole film of its oxide, with fixed charge taken out (Adachi et al., ECS Transactions 11(4), 157, 2007). No measured shift was compared for V.", "limits": "There is no silicon channel, gate metal or fixed charge, and the layer was put at the interface by hand. The potentials have no explicit long-range electrostatics. PET-MAD's energies favour large dipoles more than r²SCAN's do, so it probably exaggerates differences between layers. The slab's free faces can set its gap. The melt's height is fixed by an assumed volume for each oxide, which the added thickness mostly repeats.", "note": "This is one small glass. Its step scatters from glass to glass by 0.6 to 1.2 V, depending on the layer, so only the mean of many is a prediction. A state's shares are as the DFT code divides it among the atoms, and another division would give other shares.", "zero_of_the_shifts": "The blank only adds HfO₂ to HfO₂, which should shift nothing, yet its vacuum step lies 0.26 ± 0.05 V from that of the stack with no layer, for an unknown cause. So the zero of these shifts is unsure by about that much, and those from the blank were mostly more negative than the measured ones. This layer's mean shift is negative from the blank and positive from the stack with no layer, so the calculation doesn't show which way it moves a threshold.", "threshold_shift_of_all_cells_V": {"mean": -0.127, "standard_error": 0.072, "cells": 121, "mean_from_the_stack_with_no_layer": 0.141}, "r2SCAN": {"vacuum_step_hafnia_less_silica_eV": -1.714, "slab_gap_eV": 1.89, "highest_filled_state_shares": {"O": 0.94, "Si": 0.0, "Hf": 0.04, "Sc": 0.0, "V": 0.02}, "lowest_empty_state_shares": {"O": 0.25, "Si": 0.0, "Hf": 0.02, "Sc": 0.01, "V": 0.72}, "threshold_shift_V": 0.129, "largest_force_left_eV_per_angstrom": 0.155, "dopants": {"Sc": {"effective_coordination_number": 4.95, "oxygen_bond_angstrom": 2.084, "share_of_its_oxygens_on_Si": 0.09, "share_of_its_oxygens_on_Hf": 0.64}, "V": {"effective_coordination_number": 3.91, "oxygen_bond_angstrom": 1.741, "share_of_its_oxygens_on_Si": 0.0, "share_of_its_oxygens_on_Hf": 0.72}}, "Si_O_Si_bridges": 47, "oxygens_on_one_Si": 2, "O_O_bonds": 0}, "structure_from_the_learned_potentials": {"cell_angstrom": [10.5, 10.5, 30.0], "elements": "O O Si O O O O Si O O O Si O O O Si O Si Si O O O O O O O Si O Si Si O O O Si O O Si O Si O Si O O O O Si O O Si O Si O O O O Si O O Si O O Si Si O O Si Si O Si Si O O O Hf O Hf O Hf Hf Hf Hf Hf O O O O O Hf O O O O O O O Hf O Hf O Hf O Hf O O Hf O Hf O Hf O O O Hf O O O O Hf O O O O O Hf O Hf Hf O O O Hf O Hf O O O O Hf O Hf O O O O O Sc O O O Sc O O O V O V O O O O V O O V V O V O O O", "tags": "01110110011110011111010011011001010100000110011000001100011110110000110111122212122222121112121122212221112212111122212212121121121111112222212111111111111111111111111111", "positions_angstrom": [[8.967, 6.445, 8.399], [9.917, 0.06, 12.893], [2.266, 2.842, 11.829], [5.017, 6.757, 9.973], [9.405, 0.626, 8.285], [8.274, 6.208, 12.64], [2.477, 1.781, 20.319], [9.169, 3.607, 6.53], [5.308, 5.463, 5.571], [5.543, 3.121, 13.364], [7.962, 8.939, 12.787], [7.528, 7.546, 12.096], [3.46, 7.762, 11.846], [7.286, 8.563, 8.162], [1.901, 3.538, 7.812], [0.755, 0.385, 12.056], [8.38, 0.084, 10.737], [2.043, 4.366, 9.197], [9.606, 10.355, 9.678], [2.82, 9.468, 9.897], [4.008, 9.13, 7.651], [3.638, 4.695, 9.339], [6.119, 5.39, 8.004], [0.86, 5.498, 9.072], [4.577, 10.219, 11.62], [7.798, 3.622, 12.122], [3.455, 10.267, 8.647], [9.199, 4.94, 10.482], [3.211, 9.312, 11.463], [6.698, 5.622, 6.452], [3.082, 10.198, 5.49], [0.432, 0.344, 10.457], [2.336, 0.606, 7.823], [8.382, 10.447, 12.373], [7.866, 4.524, 6.105], [1.161, 1.878, 12.477], [9.377, 0.523, 6.658], [7.292, 7.122, 6.096], [1.704, 3.716, 6.209], [3.676, 7.601, 5.356], [1.979, 0.696, 6.228], [1.973, 9.856, 12.355], [5.955, 7.451, 12.374], [3.804, 6.419, 7.536], [4.608, 0.813, 9.17], [4.366, 4.267, 13.356], [6.05, 1.965, 11.041], [8.884, 2.026, 6.206], [8.414, 7.812, 9.073], [9.402, 3.874, 8.115], [4.685, 5.792, 8.727], [0.396, 0.261, 6.08], [1.632, 3.641, 10.58], [10.312, 10.277, 17.026], [2.661, 4.949, 5.646], [9.754, 5.168, 9.02], [0.123, 4.007, 5.848], [10.219, 4.594, 12.908], [6.728, 2.475, 12.427], [4.595, 5.293, 12.126], [7.76, 7.547, 10.506], [7.172, 8.71, 6.528], [8.896, 4.802, 12.036], [3.447, 1.981, 11.176], [8.358, 9.813, 6.16], [4.127, 9.036, 6.035], [3.829, 6.07, 5.953], [2.122, 2.226, 5.652], [4.734, 6.795, 11.574], [4.723, 1.116, 10.761], [5.762, 9.239, 5.862], [9.697, 8.779, 9.299], [5.687, 4.703, 18.971], [5.964, 5.082, 16.924], [1.047, 4.79, 15.947], [3.787, 9.382, 23.109], [0.286, 5.501, 24.589], [2.034, 1.545, 24.213], [2.962, 5.219, 16.346], [7.283, 4.138, 23.119], [5.661, 0.525, 20.543], [2.035, 6.798, 24.217], [9.025, 5.548, 22.638], [7.287, 7.946, 24.644], [9.023, 0.297, 22.626], [0.285, 7.944, 24.64], [5.7, 10.088, 18.722], [0.285, 4.135, 23.115], [7.1, 9.589, 20.865], [8.941, 4.187, 19.08], [3.74, 9.207, 17.165], [5.538, 8.268, 22.829], [3.794, 6.845, 21.195], [2.034, 5.547, 22.634], [2.622, 5.27, 18.587], [2.175, 5.93, 20.586], [7.282, 2.693, 24.642], [7.284, 9.384, 23.11], [9.032, 3.022, 22.826], [8.977, 0.275, 20.433], [9.034, 8.268, 22.826], [0.284, 9.383, 23.111], [7.279, 0.251, 24.584], [0.359, 9.783, 21.051], [3.491, 3.322, 18.961], [8.541, 3.528, 14.795], [9.031, 1.547, 24.212], [5.533, 3.021, 22.828], [0.067, 4.576, 17.863], [5.536, 5.55, 22.636], [5.319, 0.736, 16.189], [6.93, 6.128, 15.329], [6.991, 8.276, 18.968], [4.542, 6.487, 16.942], [3.786, 0.248, 24.582], [2.037, 3.018, 22.823], [0.285, 2.691, 24.635], [7.142, 3.224, 19.404], [5.532, 0.298, 22.624], [3.785, 7.942, 24.64], [8.091, 0.705, 18.28], [2.035, 8.268, 22.825], [10.304, 6.411, 18.732], [5.536, 6.797, 24.222], [9.068, 5.32, 16.573], [0.416, 8.317, 19.458], [5.533, 1.544, 24.212], [7.1, 3.282, 17.168], [3.676, 4.306, 20.831], [0.277, 0.25, 24.582], [5.473, 6.005, 20.569], [8.224, 0.894, 15.646], [9.225, 5.658, 20.535], [2.882, 3.667, 13.071], [3.744, 10.024, 20.914], [1.511, 3.186, 18.254], [7.282, 5.501, 24.6], [9.034, 6.798, 24.222], [3.782, 2.69, 24.642], [3.785, 4.134, 23.116], [2.032, 0.295, 22.63], [2.257, 7.158, 16.75], [3.785, 5.5, 24.591], [7.269, 4.421, 21.018], [7.451, 1.124, 13.0], [10.018, 5.246, 14.714], [9.873, 2.665, 16.954], [7.384, 6.914, 20.426], [7.221, 6.538, 17.797], [0.898, 1.31, 18.088], [4.226, 3.834, 17.08], [9.4, 7.231, 15.065], [0.381, 4.554, 20.962], [4.537, 0.274, 17.482], [10.235, 1.47, 19.627], [8.392, 2.598, 16.12], [7.421, 1.648, 20.665], [3.249, 1.365, 17.825], [9.041, 9.015, 19.266], [1.655, 10.1, 19.084], [2.146, 0.222, 20.657], [4.242, 5.012, 14.78], [2.379, 7.701, 19.271], [8.184, 6.852, 16.183], [3.453, 7.659, 17.857], [7.829, 8.721, 16.893], [8.641, 10.31, 16.975], [0.335, 7.126, 21.011], [5.111, 7.539, 19.121], [5.238, 2.179, 19.451]]}, "structure_after_r2SCAN": {"cell_angstrom": [10.5, 10.5, 30.0], "elements": "O O Si O O O O Si O O O Si O O O Si O Si Si O O O O O O O Si O Si Si O O O Si O O Si O Si O Si O O O O Si O O Si O Si O O O O Si O O Si O O Si Si O O Si Si O Si Si O O O Hf O Hf O Hf Hf Hf Hf Hf O O O O O Hf O O O O O O O Hf O Hf O Hf O Hf O O Hf O Hf O Hf O O O Hf O O O O Hf O O O O O Hf O Hf Hf O O O Hf O Hf O O O O Hf O Hf O O O O O Sc O O O Sc O O O V O V O O O O V O O V V O V O O O", "tags": "01110110011110011111010011011001010100000110011000001100011110110000110111122212122222121112121122212221112212111122212212121121121111112222212111111111111111111111111111", "positions_angstrom": [[8.967, 6.445, 8.399], [9.959, 0.047, 12.89], [2.307, 2.837, 11.806], [5.026, 6.752, 9.976], [9.405, 0.626, 8.285], [8.312, 6.205, 12.644], [3.372, 0.856, 20.601], [9.169, 3.607, 6.53], [5.308, 5.463, 5.571], [5.54, 3.035, 13.278], [8.01, 8.912, 12.791], [7.565, 7.522, 12.095], [3.492, 7.76, 11.855], [7.286, 8.563, 8.162], [1.901, 3.538, 7.812], [0.787, 0.374, 12.044], [8.406, 0.087, 10.756], [2.04, 4.367, 9.191], [9.616, 10.359, 9.678], [2.83, 9.466, 9.9], [4.008, 9.13, 7.651], [3.631, 4.706, 9.345], [6.119, 5.39, 8.004], [0.86, 5.498, 9.072], [4.601, 10.222, 11.609], [7.88, 3.594, 12.238], [3.455, 10.267, 8.647], [9.258, 4.919, 10.523], [3.242, 9.307, 11.46], [6.698, 5.622, 6.452], [3.082, 10.198, 5.49], [0.448, 0.352, 10.451], [2.336, 0.606, 7.823], [8.419, 10.42, 12.388], [7.866, 4.524, 6.105], [1.23, 1.856, 12.48], [9.377, 0.523, 6.658], [7.292, 7.122, 6.096], [1.704, 3.716, 6.209], [3.676, 7.601, 5.356], [1.979, 0.696, 6.228], [1.999, 9.843, 12.35], [5.988, 7.44, 12.377], [3.804, 6.419, 7.536], [4.608, 0.813, 9.17], [4.409, 4.216, 13.32], [6.15, 1.914, 11.009], [8.884, 2.026, 6.206], [8.414, 7.812, 9.073], [9.402, 3.874, 8.115], [4.685, 5.792, 8.727], [0.396, 0.261, 6.08], [1.642, 3.6, 10.557], [11.172, 9.504, 17.327], [2.661, 4.949, 5.646], [9.754, 5.168, 9.02], [0.123, 4.007, 5.848], [10.285, 4.529, 12.974], [6.794, 2.434, 12.413], [4.625, 5.286, 12.13], [7.765, 7.545, 10.504], [7.172, 8.71, 6.528], [8.968, 4.804, 12.106], [3.548, 2.032, 11.202], [8.358, 9.813, 6.16], [4.127, 9.036, 6.035], [3.829, 6.07, 5.953], [2.122, 2.226, 5.652], [4.764, 6.791, 11.579], [4.781, 1.116, 10.753], [5.762, 9.239, 5.862], [9.697, 8.783, 9.302], [6.593, 3.659, 19.268], [6.834, 4.271, 17.288], [1.875, 4.096, 16.226], [4.733, 8.392, 23.44], [1.231, 4.511, 24.92], [2.98, 0.556, 24.543], [3.77, 4.654, 16.635], [8.228, 3.148, 23.45], [6.636, -0.463, 20.887], [2.981, 5.808, 24.548], [9.971, 4.558, 22.968], [8.233, 6.956, 24.975], [9.969, -0.692, 22.957], [1.231, 6.954, 24.971], [6.768, 9.096, 19.131], [1.23, 3.145, 23.445], [8.081, 8.635, 21.26], [9.828, 3.281, 19.332], [4.747, 8.46, 17.864], [6.484, 7.278, 23.159], [4.776, 5.836, 21.607], [2.98, 4.557, 22.965], [3.662, 4.449, 18.997], [3.128, 5.019, 20.941], [8.228, 1.703, 24.973], [8.23, 8.394, 23.44], [9.977, 2.032, 23.156], [9.938, -0.642, 20.782], [9.98, 7.278, 23.156], [1.23, 8.393, 23.442], [8.225, -0.739, 24.914], [1.307, 8.834, 21.363], [4.389, 2.5, 19.15], [9.553, 2.661, 14.935], [9.976, 0.557, 24.542], [6.479, 2.031, 23.159], [0.893, 3.73, 18.032], [6.482, 4.56, 22.966], [6.315, -0.04, 16.721], [7.698, 5.293, 15.636], [7.968, 7.336, 19.329], [5.465, 5.749, 17.25], [4.732, -0.742, 24.913], [2.982, 2.029, 23.154], [1.231, 1.701, 24.966], [8.128, 2.246, 19.621], [6.478, -0.692, 22.955], [4.731, 6.953, 24.97], [8.978, -0.021, 18.529], [2.981, 7.278, 23.156], [11.207, 5.498, 19.016], [6.482, 5.807, 24.553], [9.906, 4.507, 16.737], [1.354, 7.373, 19.742], [6.478, 0.554, 24.543], [8.032, 2.467, 17.35], [4.672, 3.312, 21.129], [1.222, -0.739, 24.913], [6.413, 4.979, 20.911], [9.113, 0.07, 15.88], [10.174, 4.686, 20.864], [2.87, 3.705, 13.057], [4.683, 9.117, 21.211], [2.376, 2.422, 18.566], [8.227, 4.511, 24.93], [9.979, 5.808, 24.552], [4.727, 1.7, 24.972], [4.731, 3.145, 23.447], [2.978, -0.694, 22.96], [3.141, 6.484, 17.313], [4.73, 4.51, 24.922], [8.195, 3.405, 21.306], [7.486, 1.087, 13.045], [10.815, 4.451, 14.837], [10.774, 1.828, 17.17], [8.327, 5.938, 20.763], [8.146, 5.661, 18.12], [1.828, 0.485, 18.407], [5.065, 3.149, 17.205], [10.147, 6.415, 15.237], [1.296, 3.594, 21.313], [5.542, -0.349, 18.053], [11.138, 0.58, 19.956], [9.312, 1.779, 16.292], [8.314, 0.716, 20.954], [4.058, 0.58, 18.04], [9.975, 8.169, 19.554], [2.552, 9.226, 19.375], [3.071, -0.706, 20.955], [4.402, 4.844, 14.79], [3.341, 6.85, 19.808], [9.001, 6.037, 16.409], [4.473, 6.885, 18.384], [8.754, 7.874, 17.202], [9.509, 9.513, 17.261], [1.225, 6.178, 21.301], [6.04, 6.567, 19.517], [6.099, 1.029, 19.474]]}, "run_times": ["melt and quench of 2 cells with the learned potential PET-MAD, 64 runs (170 atoms): 3,135 to 6,532 s each on 4 vCPUs (AMD EPYC).", "r²SCAN relaxation, 127 runs (170 atoms): 95 to 1,466 s each on 16 vCPUs (AMD EPYC, Intel Xeon).", "HSE06 single point, 4 runs (170 atoms): 606 to 835 s each on 16 vCPUs (AMD EPYC)."]}